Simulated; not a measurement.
{"formula": "ZnC2O4N4H6", "space_group": "Pc", "property": "lattice thermal conductivity", "of": {"temperature_K": 600}, "method": {"name": "the phonons' Boltzmann equation with three-phonon, four-phonon and isotope scattering, and wave-like tunnelling between branches, on forces from r²SCAN+rVV10", "program": "The DFT code, phono3py 4.13 and FourPhonon 1.3, with our own scripts for the force constants", "known_error": "In our tests near 300 K, some in PBEsol, crystals that were too anharmonic for this method or had imaginary modes came out at 0.3 to 4 times the measured value."}, "notes": ["An element's sites are numbered in the order in which the structure lists them.", "Wavevectors q are in the reciprocal axes of the conventional cell.", "The remaining notes are on the crystal's structure and ground state.", "The gap in r²SCAN+rVV10 is typically 20 to 30% too narrow, by our tests."], "caution": "Some of these results are doubtful; see the notes after them.", "values": {"conductivity_W_per_m_K": null}, "structure": {"cell": {"a": 6.518, "b": 5.007, "c": 8.949, "beta": 108.02}, "sites": [["Zn", "2a", -0.0094, 0.2176, 0.005], ["C", "2a", 0.1756, 0.1063, 0.325], ["C", "2a", 0.6937, 0.39, 0.7241], ["O", "2a", 0.0279, 0.0092, 0.2106], ["O", "2a", 0.236, 0.0008, 0.4616], ["O", "2a", 0.603, 0.4956, 0.0956], ["O", "2a", 0.8584, 0.4817, 0.8302], ["N", "2a", 0.1935, 0.4741, 0.1624], ["N", "2a", 0.2816, 0.3298, 0.3028], ["N", "2a", 0.6017, 0.1583, 0.7565], ["N", "2a", 0.713, 0.01, 0.8905], ["H", "2a", 0.1211, 0.3549, 0.6843], ["H", "2a", 0.3175, 0.4777, 0.6198], ["H", "2a", 0.3854, 0.4229, 0.398], ["H", "2a", 0.4932, 0.0611, 0.6664], ["H", "2a", 0.6165, 0.0125, 0.4599], ["H", "2a", 0.7542, 0.1749, 0.3588]], "relaxed_in": "r²SCAN+rVV10", "starting_structure": "a measured one from the Crystallography Open Database"}, "ground_state": {"method": "r²SCAN+rVV10", "program": "dft", "energy_above_hull_meV_per_atom": 122, "magnetic_order": "none"}, "notes_on_the_results": {"notes": ["The conductivity isn't settled, since the calculation gives its phonons a mean width of 29.4% of their frequencies, counting none as over 100%, which is too wide for the method, whose limit is 8%. That width may be the method's error, since the crystal has stiff bonds, with phonons up to 3481 cm⁻¹, and where such bonds swing, as in a molecular ion, this method can overstate four-phonon scattering. Without four-phonon scattering, whose calculated rates are unsure once they are so high, the mean width would be 5.2%. The fitted force constants give no imaginary phonon.", "Much of the heat would pass by tunnelling between modes, which this method overestimates in a crystal of weakly bound layers, chains or molecules. The solution itself came to 1.67 W/(m K), as a mean over directions. That and the figures below may be far off, and count as no values. In our tests, crystals that were too anharmonic mostly came out at 0.4 to 0.9 times their measured conductivities, but CuI at 4 times. The force constants were fitted to the forces in 142 randomly displaced supercells, with Born charges found by perturbation theory with r²SCAN.", "By direction, the solution came to 1.54 W/(m K) along a, 1.65 along b and 1.83 along c. The lowest isn't settled, since much of it is tunnelling between modes, which this method overestimates across weakly bound layers or chains. The middle principal value, 1.65, may be too high, since 89% of it is tunnelling between modes, which this method overestimates across weakly bound chains or molecules.", "The heat capacity is 3.34 MJ/(m³ K). In displacements as large as classical thermal motion's, the cubic forces are 19% of the harmonic ones. The strongest bonds set that figure, which says little of a loosely held atom. Over all the modes, most of which carry little heat, the phonons' widths are on average 29.4% of their frequencies, and would be 5.2% without four-phonon scattering. Four-phonon collisions make 48% of the scattering of those that carry the heat.", "Half of the heat is carried by phonons below 43 cm⁻¹, and nine tenths below 125, in a spectrum that reaches 3481 and whose widest gap runs from 1676 to 3281. Half is carried by free paths of over 3.1 nm, in modes that hold 0.34% of the heat capacity. Half is carried by phonons that are faster than 2.3 km/s, and half by those that live longer than 1.3 ps. These medians follow whichever modes still carry the heat, so more scattering can raise them.", "By frequency, in steps of 50 cm⁻¹ from zero, the shares of the heat are 58, 29, 4, 1, 1 and 2%, with 4% above 300. By branch, counted from the lowest at each wavevector, the first 6 carry 30, 28, 22, 5, 2 and 1%, and the other 96 together 13%.", "These are the 8 modes with the largest shares of the heat on this mesh of 175 wavevectors, each with its number of equivalent wavevectors, its frequency, speed and lifetime, and their joint share: branch 3 at q = (1/5, 0, 0), ×2, 53 cm⁻¹, 4.5 km/s, 2.0 ps, 6.8%; branch 1 at q = (1/5, 0, −1/5), ×2, 29 cm⁻¹, 2.9 km/s, 5.0 ps, 6.8%; branch 1 at q = (0, 1/7, 0), ×2, 21 cm⁻¹, 2.2 km/s, 5.5 ps, 4.4%; branch 1 at q = (0, 0, 1/5), ×2, 18 cm⁻¹, 2.4 km/s, 6.0 ps, 4.2%; branch 3 at q = (0, 1/7, 0), ×2, 43 cm⁻¹, 4.1 km/s, 1.5 ps, 4.0%; branch 2 at q = (1/5, 1/7, 0), ×4, 39 cm⁻¹, 2.5 km/s, 2.3 ps, 3.8%; branch 2 at q = (0, 0, 1/5), ×2, 21 cm⁻¹, 2.6 km/s, 3.8 ps, 3.1%; branch 2 at q = (1/5, 0, −1/5), ×2, 29 cm⁻¹, 2.5 km/s, 2.7 ps, 2.7%. The modes nearest Γ also stand for the longer waves that the mesh misses, so their shares, and those of the lowest frequencies, depend on the mesh. The four-phonon rates are sampled at random, so the lifetime and share of a mode that is scattered mostly that way can be far off.", "It would be 18% higher without four-phonon scattering, the same with one isotope of each element, and the same by relaxation times. Tunnelling between modes gives 88% of it, or 1.5 W/(m K), which is left out of the shares of the heat above. Our own correction for the longest sound waves, which phono3py's mesh samples poorly, gives 3% of the conductivity. In grains of 100 nm, whose walls scatter every phonon, it is 1.66 W/(m K), or 99% as much. That includes 1.5 W/(m K) of tunnelling, which was calculated again with the walls' scattering added to the modes' widths. Of the heat in those grains, tunnelling aside, half is carried below 44 cm⁻¹ and nine tenths below 135, and the lowest three branches carry 78%. Tunnelling isn't calculated again for the mean values without four-phonon scattering and with one isotope of each element, but is held at 1.5 W/(m K).", "By the fitted force constants, the lowest optical mode at Γ is 83 cm⁻¹, with 56% of its kinetic energy on Zn, 23% on O (12% on O2) and 12% on N; and the lowest mode of the waves that double the cell, at q = (1/2, 0, 0), is 36 cm⁻¹, moving the atoms mostly along c, with 50% of its kinetic energy on Zn, 23% on O and 18% on N. Under 40 cm⁻¹ the fit can be off by tens of cm⁻¹, and can hide a weak instability. A mode can be low because its atoms are heavy, so these shares needn't show which atom is held most loosely.", "At 600 K its phonons are strongly damped. Heat then also shifts their frequencies, which is left out, and can change the value by a third or more. The widths and the four-phonon share may be too high, and the conductivity too low, since the crystal has stiff bonds, with phonons up to 3481 cm⁻¹, and where such bonds swing, as in a molecular ion, this method can overstate four-phonon scattering. Hydrogen's zero-point motion is large, and its effect on the force constants is left out. In our test, r²SCAN gave LiH 1.5 times its measured conductivity, and NaH 3 times a pressed pellet's.", "A separate calculation of its harmonic spectrum, by frozen waves, found no imaginary mode at its own wavevectors.", "The remaining notes are on the crystal's structure and ground state.", "Its volume ends 6% smaller than in the measured structure from which it began. The calculation leaves out thermal and zero-point expansion."]}, "run_times": {"this_property": ["Drawing of randomly displaced supercells: 10 s on 4 vCPUs (AMD EPYC).", "r²SCAN+rVV10 single point, 146 runs: from 7 s (102 atoms, 4 k-points) to 37 s (170 atoms, 4 k-points) on 16 vCPUs, summing to 36 min.", "r²SCAN DFPT permittivity and Born charges with their ground state (34 atoms, 36 k-points, further k-points of its own for the field's response): 19 s on 4 vCPUs (AMD EPYC 9R45).", "phono3py and FourPhonon, phonon Boltzmann transport with three-phonon scattering and randomly sampled four-phonon processes, after a fit of force constants to given forces (34 atoms, 175 three-phonon q-points): 38 min on 32 vCPUs (Intel Xeon).", "Together these used 30 vCPU-hours."]}}